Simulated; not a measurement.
{"series": "Core levels after adsorption of ammonia and the primary amines, RNH2, on fluorinated monoclinic HfO₂(-111), with 18.3 F per nm²", "what_changes": "the group R", "about": "These values are gathered from the members' own records, and the series may have further members that aren't given here. A pair of members is compared in the methods that have both. The methods disagree on it if two put it in opposite orders, each by more than any stated margin, and it's otherwise too close to tell if one is within that margin. Signs are counted likewise. A percentage is null where the mean size is within the margin. Agreement between methods doesn't show that they're right.", "quantities": [{"quantity": "N 1s binding energy from the clean face's vacuum level, in eV", "methods_and_checks": ["Plane-wave PAW DFT in VASP 6.6.1, as the difference of total energies with and without a core hole, corrected on a surface for the hole's periodic images. Each functional takes the same structure, which r²SCAN+rVV10 in our DFT code relaxed, mostly from a learned potential's proposal. Each element's binding energies are tied to one measured line, so the functionals' agreement on their size shows little, and it's their changes between members that test them. The runs have a frozen core, and on our test molecules r²SCAN's 2p shifts of Al, Si, P and S were on average 6 to 7% larger than all-electron PySCF's, by up to 0.6 eV, and some metals' were off by as large a share or more. A small shift whose initial- and final-state parts nearly cancel can be off by a larger one. A member with unlike atoms of an element gives the sort that its note names. Unless the quantity names an element, that atom can be of another element from one member to the next, as the one that binds comes first. Outside metals each face has its own zero, its vacuum level, so a change of binding energy between faces includes that of their potentials, and spectra wouldn't show it as it stands. Members can differ in their site and coverage, and their own records have the known errors."], "members": [{"member": "NH3", "note": "1s of N in NH3, bonded to 3 H, and to Hf of the surface; its sort is unchecked against measurements", "r²SCAN": 406.88, "HSE06": 406.96, "PBEsol": 406.75}, {"member": "aniline", "note": "1s of N in aniline, bonded to 2 H and C, and to Hf of the surface; its sort is unchecked against measurements", "r²SCAN": 406.84, "HSE06": 406.99, "PBEsol": 406.73}], "agreement": {"margin": 0.1, "all methods": {"on_each_member's_sign": {"agree": 2, "disagree": 0}, "on_each_pair's_order": {"agree": 0, "disagree": 0, "too_close_to_tell": 1}}, "HSE06 against r²SCAN": {"on_each_member's_sign": {"agree": 2, "disagree": 0}, "on_each_pair's_order": {"agree": 0, "disagree": 0, "too_close_to_tell": 1}, "mean_difference": 0.115, "mean_absolute_difference_as_percent_of_the_mean_size": 0.0, "mean_absolute_difference_in_changes_between_members_as_percent_of_their_mean_size": null}, "PBEsol against r²SCAN": {"on_each_member's_sign": {"agree": 2, "disagree": 0}, "on_each_pair's_order": {"agree": 0, "disagree": 0, "too_close_to_tell": 1}, "mean_difference": -0.12, "mean_absolute_difference_as_percent_of_the_mean_size": 0.0, "mean_absolute_difference_in_changes_between_members_as_percent_of_their_mean_size": null}}}, {"quantity": "shift of the named atom's line from the free molecule's, in eV", "methods_and_checks": ["Plane-wave PAW DFT in VASP 6.6.1, as the difference of total energies with and without a core hole, corrected on a surface for the hole's periodic images. Each functional takes the same structure, which r²SCAN+rVV10 in our DFT code relaxed, mostly from a learned potential's proposal. Each element's binding energies are tied to one measured line, so the functionals' agreement on their size shows little, and it's their changes between members that test them. The runs have a frozen core, and on our test molecules r²SCAN's 2p shifts of Al, Si, P and S were on average 6 to 7% larger than all-electron PySCF's, by up to 0.6 eV, and some metals' were off by as large a share or more. A small shift whose initial- and final-state parts nearly cancel can be off by a larger one. A member with unlike atoms of an element gives the sort that its note names. Unless the quantity names an element, that atom can be of another element from one member to the next, as the one that binds comes first. Outside metals each face has its own zero, its vacuum level, so a change of binding energy between faces includes that of their potentials, and spectra wouldn't show it as it stands. Members can differ in their site and coverage, and their own records have the known errors."], "members": [{"member": "NH3", "note": "1s of N in NH3, bonded to 3 H, and to Hf of the surface; counted from free NH3's N bonded to 3 H; its sort is unchecked against measurements", "r²SCAN": 1.36, "HSE06": 1.44, "PBEsol": 1.23}, {"member": "aniline", "note": "1s of N in aniline, bonded to 2 H and C, and to Hf of the surface; counted from free aniline's N bonded to 2 H and C; its sort is unchecked against measurements", "r²SCAN": 1.56, "HSE06": 1.71, "PBEsol": 1.42}], "agreement": {"margin": 0.1, "all methods": {"on_each_member's_sign": {"agree": 2, "disagree": 0}, "on_each_pair's_order": {"agree": 1, "disagree": 0}}, "HSE06 against r²SCAN": {"on_each_member's_sign": {"agree": 2, "disagree": 0}, "on_each_pair's_order": {"agree": 1, "disagree": 0}, "mean_difference": 0.115, "mean_absolute_difference_as_percent_of_the_mean_size": 7.9, "mean_absolute_difference_in_changes_between_members_as_percent_of_their_mean_size": 35.0}, "PBEsol against r²SCAN": {"on_each_member's_sign": {"agree": 2, "disagree": 0}, "on_each_pair's_order": {"agree": 1, "disagree": 0}, "mean_difference": -0.135, "mean_absolute_difference_as_percent_of_the_mean_size": 9.2, "mean_absolute_difference_in_changes_between_members_as_percent_of_their_mean_size": 5.0}}}, {"quantity": "shift from the substrate's own line, of a surface atom that the species has changed, in eV", "methods_and_checks": ["Plane-wave PAW DFT in VASP 6.6.1, as the difference of total energies with and without a core hole, corrected on a surface for the hole's periodic images. Each functional takes the same structure, which r²SCAN+rVV10 in our DFT code relaxed, mostly from a learned potential's proposal. Each element's binding energies are tied to one measured line, so the functionals' agreement on their size shows little, and it's their changes between members that test them. The runs have a frozen core, and on our test molecules r²SCAN's 2p shifts of Al, Si, P and S were on average 6 to 7% larger than all-electron PySCF's, by up to 0.6 eV, and some metals' were off by as large a share or more. A small shift whose initial- and final-state parts nearly cancel can be off by a larger one. A member with unlike atoms of an element gives the sort that its note names. Unless the quantity names an element, that atom can be of another element from one member to the next, as the one that binds comes first. Outside metals each face has its own zero, its vacuum level, so a change of binding energy between faces includes that of their potentials, and spectra wouldn't show it as it stands. Members can differ in their site and coverage, and their own records have the known errors."], "members": [{"member": "NH3", "note": "4f7/2 of surface Hf bonded to 3 O and 4 F, and to N of the species; its sort is unchecked against measurements", "r²SCAN": 1.03, "HSE06": 1.05, "PBEsol": 0.98}, {"member": "aniline", "note": "4f7/2 of surface Hf bonded to 3 O and 3 F, and to N of the species; its own record has a doubt; its sort is unchecked against measurements. Its energy was slow to settle, probably as electrons drifted into a level that the hole pulls down, so every functional's value may include some or all of that transfer.", "HSE06": 0.66, "PBEsol": 0.59}]}]}